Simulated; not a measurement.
{"formula": "RbLiCd3O4", "space_group": "Cm", "property": "electric field gradients and quadrupole couplings", "method": {"name": "r²SCAN", "program": "dft", "known_error": "In our tests on 74 crystals, 83 quadrupole couplings of various elements lay typically 10% from the measured ones, and within 25% four times in five, though small ones can be far off."}, "notes": ["The gradients are for atoms at rest. Vzz is the tensor's principal value of largest size. A coupling is the size of eQVzz/h, for the isotope's tabulated quadrupole moment Q (Stone, IAEA, INDC(NDS)-0833, 2021). A site's number counts its element's sites in the structure's order.", "The remaining notes are on the crystal's structure and ground state.", "The gap of an oxide of Zn, Cd, In or tetravalent Sn in r²SCAN is often half the real one."], "caution": "Some of these results are doubtful; see the notes after them.", "values": {"sites": {"Rb": {"Vzz_1e21_V_per_m2": 5.9, "asymmetry": 0.14, "isotope": "87Rb", "quadrupole_coupling_size_MHz": 19.1, "highest_NQR_line_MHz": 9.56}, "Li": {"Vzz_1e21_V_per_m2": 0.128, "asymmetry": 0.94, "Vzz_axis": "at 80° to its shortest bond (to O)", "isotope": "7Li", "quadrupole_coupling_size_MHz": 0.124, "highest_NQR_line_MHz": 0.071}, "Cd1": {"Vzz_1e21_V_per_m2": -10.9, "asymmetry": 0.83}, "Cd2": {"Vzz_1e21_V_per_m2": 12.1, "asymmetry": 0.19}, "Cd3": {"Vzz_1e21_V_per_m2": 11.7, "asymmetry": 0.52}, "O1": {"Vzz_1e21_V_per_m2": -2.88, "asymmetry": 0.24, "isotope": "17O", "quadrupole_coupling_size_MHz": 1.78, "highest_NQR_line_MHz": 0.528}, "O2": {"Vzz_1e21_V_per_m2": -3.73, "asymmetry": 0.12, "isotope": "17O", "quadrupole_coupling_size_MHz": 2.31, "highest_NQR_line_MHz": 0.691}, "O3": {"Vzz_1e21_V_per_m2": -6.22, "asymmetry": 0.46, "isotope": "17O", "quadrupole_coupling_size_MHz": 3.85, "highest_NQR_line_MHz": 1.11}, "O4": {"Vzz_1e21_V_per_m2": 3.58, "asymmetry": 0.93, "isotope": "17O", "quadrupole_coupling_size_MHz": 2.21, "highest_NQR_line_MHz": 0.593}}}, "structure": {"cell": {"a": 11.984, "b": 3.688, "c": 8.638, "beta": 133.1}, "sites": [["Rb", "2a", 0, 0, 0], ["Li", "2a", 0.2121, 0, 0.6293], ["Cd", "2a", 0.3856, 0, 0.2429], ["Cd", "2a", 0.6383, 0, 0.8055], ["Cd", "2a", 0.7942, 0, 0.4714], ["O", "2a", 0.2726, 0, 0.9043], ["O", "2a", 0.4016, 0, 0.6608], ["O", "2a", 0.6278, 0, 0.5107], ["O", "2a", 0.7551, 0, 0.1882]], "relaxed_in": "r²SCAN", "starting_structure": "a calculated one, made by putting other elements into a structure from the Materials Project or the Crystallography Open Database and relaxing it with the learned potential PET-OMat"}, "ground_state": {"method": "r²SCAN", "program": "dft", "energy_above_hull_meV_per_atom": 3, "magnetic_order": "none"}, "notes_on_the_results": {"notes": ["Where the asymmetry is near 1, Vzz's sign and axis say little."]}, "run_times": {"this_property": ["r²SCAN single point with electric field gradients (9 atoms, 300 k-points): 28 s on 4 vCPUs (Intel Xeon)."]}}